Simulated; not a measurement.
{"formula": "Ca3Ag2Au2", "space_group": "Cmmm", "property": "optical response and colour of a metal", "method": {"name": "r²SCAN", "program": "dft", "known_error": "In our tests on 21 metals, its reflectance near 633 nm missed the measured one by 4 percentage points in the median, but by 19 to 28 in copper, TiN and AuAl₂, and in an earlier test by 38 in VN."}, "notes": ["The spectrum is that of independent particles, without local fields or spin–orbit coupling. The free electrons' damping isn't calculated, but taken as 0.1 eV. The transitions between bands are smeared by 0.1 eV, and their lifetimes, which would smooth peaks and dips, are left out.", "A reflectance is a flat surface's at normal incidence, and the colour is that of its mirror reflection in daylight. They and ε are means over polarisations. The film is free-standing and has that mean ε, and the sunlight is AM1.5G. The sphere is far smaller than the wavelength, and a value for a range is a mean over photon energy. The dip is the lowest clear local minimum from 390 to 750 nm, and its place is only rough.", "r²SCAN puts the filled d bands of Ag and Au too high, so any transitions from them begin too low, in a true metal by some tenths of an eV.", "The lowest plasmon is taken as the first energy at which ε₁ rises through zero with an ε₂ under 2, or under 5 if that zero is sharp. The strongest peak of energy loss can lie far higher. Over 8 eV ε₁ often grazes zero, so the plasmon can be many eV wide, and another zero could have counted. Its energy hasn't been tested against measurement."], "structure": {"cell": {"a": 4.281, "b": 21.05, "c": 3.793}, "sites": [["Ca", "2a", 0, 0, 0], ["Ca", "4i", 0, 0.1682, 0], ["Ag", "4j", 0, 0.4285, 0.5], ["Au", "4j", 0, 0.2939, 0.5]], "relaxed_in": "r²SCAN", "starting_structure": "a calculated one from the Alexandria database"}, "values": {"unscreened_plasma_energy_of_free_electrons_eV": 4.87, "least_unscreened_plasma_energy_over_polarisations_eV": 4.57, "polarisation_of_plasmon_and_onset": "along b", "lowest_plasmon_eV": 8.99, "interband_onset_eV": null, "reflectance_percent": {"450 nm": 57, "550 nm": 58, "633 nm": 61, "650 nm": 63}, "permittivity_at_633_nm": {"ε1": -7.9, "ε2": 7.0}, "dip_in_reflectance": {"wavelength_nm": 580, "reflectance_percent": 55}, "interband_ε2": {"0.5 eV": 57, "0.75 eV": 28, "1 eV": 26, "1.25 eV": 16, "1.5 eV": 11, "2 eV": 6.5, "3 eV": 4.1, "5 eV": 4.6}, "plasmonic_quality_−ε1/ε2_at_633_nm": 1.1, "colour_CIELAB": {"L*": 81, "a*": -2, "b*": 1, "C*": 2}, "sunlight_absorbed_by_an_opaque_piece_percent": 32, "daylight_through_a_10_nm_film_percent": 48, "width_of_hyperbolic_range_eV": 0.0, "absorption_of_a_small_sphere_in_water_um2_per_um3": {"400 to 700 nm": 38, "700 to 1350 nm": 7.2}, "mean_interband_ε2_from_800_to_2500_nm": 24}, "ground_state": {"method": "r²SCAN", "program": "dft", "energy_above_hull_meV_per_atom": 96, "magnetic_order": "none"}, "notes_on_the_results": {"notes": ["The free electrons' plasma energy is 4.87 eV (4.6 along a, 5.4 along b and 4.6 along c). The plasmon is given for light polarised along b, where the crystal conducts best. That polarisation's ε₁ first rises through zero at 3.90 eV, but with an ε₂ of 2.5 that is too damped to count as a plasmon. With such a loss a zero counts only if its width is under a fifth of its energy, and this one's width is 1.14 eV. The lowest zero that is sharp, or has little loss, is the plasmon at 8.99 eV.", "Up to 8 eV, the mean ε₂ of the transitions between bands has a local peak of 5.1 at 4.6 eV. For light polarised along b, the ε₂ of the transitions between bands is already over 1 at 0.3 eV, the lowest energy that is looked at, so no onset is given. A clear window, in which it stays under 1 just above the plasmon, is looked for only where the plasmon lies under 5 eV.", "At 633 nm, by axis, ε is −5.3 + 8.9i along a, −17 + 6.7i along b and −1.9 + 5.3i along c. Depending on the polarisation, it reflects 56% along a, 84% along b and 42% along c, a contrast of 42 points.", "Between 0.5 and 5 eV, a small sphere of it in water absorbs with its most prominent peak at 3.14 eV, where its cross-section for each volume is 102 μm² per μm³ and ε is −3.3 + 1.8i for the polarisation that absorbs most. The sphere's plasmon needs ε₁ near −3.5 and a small ε₂.", "From 4.52 eV to 5.25 eV, ε₁ is negative for one polarisation and positive for another, and that is the widest of several such stretches. But to count as hyperbolic it has to be larger in size than ε₂ in both, and no such range is 0.05 eV wide. Within that stretch it comes nearest at 4.90 eV, where ε is 0.39 + 4.8i along a, −0.51 + 3.8i along b and 0.78 + 5.7i along c."]}, "run_times": {"this_property": ["r²SCAN single point with independent-particle optics (7 atoms, 320 k-points, 160-point k-mesh for the optics, 118 bands, k·p interpolation between the k-points): 86 s on 4 vCPUs (Intel Xeon)."]}}